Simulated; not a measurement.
{"formula": "Ni2MnGe", "space_group": "Fm-3m", "property": "phonon spectrum", "method": {"name": "harmonic phonons by finite displacements in r²SCAN", "program": "Our DFT code for the forces and phonopy 4.13 for the interpolation, with our own scripts for the force constants and sums", "known_error": "In our tests of r²SCAN, 11 of 136 crystals with a measured structure had an imaginary mode, and in 7 crystals whose lowest mode was at 20i to 73i cm⁻¹, VASP's lay within 9 cm⁻¹ of it."}, "notes": ["The force constants are from frozen waves at 6 distinct wavevectors, on a superlattice that is at least 11 Å across. The softest waves were calculated again with more k-points.", "The electrons are smeared by 0.15 eV, which weakens any anomaly that comes from the Fermi surface.", "The zone's boundary is listed only where a wave doubles the cell.", "The k-points can move a metal's low modes far: in our tests a denser mesh raised one by half in one metal, and made a large imaginary one real in another.", "The dispersion's lines are in the reciprocal axes of the conventional cell, and run from Γ up to the wave that doubles the primitive cell. A point with * is interpolated, which is least sure for the lowest branches, and can make a real mode imaginary. A mode with * that lies below the lowest calculated one may be the interpolation's own error.", "A negative frequency is an imaginary one.", "Wavevectors q are in the reciprocal axes of the conventional cell.", "The remaining notes are on the crystal's structure and ground state.", "r²SCAN can give a metal moments that are too large, or that the real one lacks, and can choose the wrong order."], "caution": "Some of these results are doubtful; see the notes after them.", "structure": {"cell": {"a": 5.767}, "sites": [["Ni", "8c", 0.25, 0.25, 0.25], ["Mn", "4a", 0, 0, 0], ["Ge", "4b", 0.5, 0.5, 0.5]], "relaxed_in": "r²SCAN", "starting_structure": "a calculated one from the Materials Project"}, "values": {"has_imaginary_modes": true, "most_imaginary_frequency_cm-1": -22, "most_imaginary_at": "q = (1/2, 1/2, 0)", "highest_frequency_cm-1": 267, "optical_frequencies_at_gamma_cm-1": [147, 147, 147, 198, 198, 198, 252, 252, 252], "frequencies_at_zone_boundary_cm-1": {"L": [63, 63, 100, 100, 128, 139, 205, 206, 206, 245, 249, 249], "X": [78, 78, 153, 160, 161, 161, 170, 170, 180, 244, 267, 267]}, "dispersion_cm-1": {"(ζ, 0, 0)": {"ζ = 0": [0, 0, 0, 147, 147, 147, 198, 198, 198, 252, 252, 252], "ζ = 1/4*": [45, 45, 60, 132, 132, 142, 192, 207, 207, 250, 251, 251], "ζ = 1/2": [80, 80, 115, 115, 115, 139, 180, 209, 209, 247, 255, 255], "ζ = 3/4*": [81, 81, 134, 134, 147, 159, 167, 192, 192, 245, 263, 263], "ζ = 1": [78, 78, 153, 160, 161, 161, 170, 170, 180, 244, 267, 267]}, "(ζ, ζ, 0)": {"ζ = 0": [0, 0, 0, 147, 147, 147, 198, 198, 198, 252, 252, 252], "ζ = 1/4*": [-22, 64, 101, 120, 126, 141, 194, 203, 209, 247, 252, 252], "ζ = 5/12*": [-29, 89, 105, 114, 136, 158, 188, 192, 204, 247, 254, 256], "ζ = 1/2": [-22, 93, 105, 125, 137, 160, 184, 195, 196, 248, 255, 258], "ζ = 3/4*": [56, 111, 127, 130, 151, 151, 170, 175, 208, 255, 258, 263], "ζ = 1": [78, 78, 153, 160, 161, 161, 170, 170, 180, 244, 267, 267]}, "(ζ, ζ, ζ)": {"ζ = 0": [0, 0, 0, 147, 147, 147, 198, 198, 198, 252, 252, 252], "ζ = 1/8*": [20, 20, 70, 132, 141, 141, 200, 200, 204, 250, 251, 251], "ζ = 1/4*": [38, 38, 106, 126, 126, 138, 199, 203, 203, 248, 250, 250], "ζ = 3/8*": [54, 54, 109, 110, 110, 164, 189, 205, 205, 248, 249, 249], "ζ = 1/2": [63, 63, 100, 100, 128, 139, 205, 206, 206, 245, 249, 249]}}, "density_of_states": {"bin_width_cm-1": 20, "percent_of_modes": [0, 1, 3, 6, 5, 10, 11, 10, 8, 11, 9, 0, 21, 4], "percent_imaginary": 0.5}, "mean_frequency_cm-1": null, "zero_point_energy_meV_per_atom": null, "vibrational_entropy_J_per_K_mol_atoms": null, "isochoric_heat_capacity_J_per_K_mol_atoms": null}, "ground_state": {"method": "r²SCAN", "program": "our DFT code", "energy_above_hull_meV_per_atom": 24, "magnetic_order": "ferromagnetic"}, "notes_on_the_results": {"notes": ["There are imaginary modes at 1 of the 6 wavevectors that were calculated. The lowest calculated mode is 22i cm⁻¹ at q = (1/2, 1/2, 0). It has 60% of its kinetic energy on Ni, 21% on Ge and 19% on Mn, and moves the atoms mostly across the wavevector. Ni moves furthest. So in r²SCAN the crystal would distort at 0 K, but that functional can invent such a mode in a magnetic metal. In our test it gave a stable ferromagnet (hcp Co) a mode of about 250i cm⁻¹ in two codes, where PBEsol has a real one at 266 cm⁻¹.", "The sums over the modes don't count as values, since they need every mode to be real. With every imaginary mode, which is 0.5% of all, taken as a real one of the same size, the sums over the zone give a mean frequency of 167 cm⁻¹, a zero-point energy of 31.0 meV per atom, and at 298 K an entropy of 33.9 and a heat capacity of 23.5 J/(K·mol of atoms). The lowest gap in the spectrum runs from 218 to 244 cm⁻¹.", "The forces are those of its calculated ferromagnetic order at 0 K."]}, "run_times": {"this_property": ["Our DFT code, r²SCAN single point, 2 runs (4 atoms, spin-polarised): 12 s (3,456 k-points) and 24 s (20×20×20 k-mesh) on 4 vCPUs (AMD EPYC).", "Our DFT code, r²SCAN single point, 13 runs (spin-polarised): from 37 s (4 atoms, 3,456 k-points) to 6.2 min (16 atoms, 2,000 k-points) on 16 vCPUs, summing to 40 min.", "phonopy, phonon spectrum and thermal properties from given force constants (4 atoms): 1 s on 4 vCPUs (AMD EPYC).", "phonopy, phonon density of states from given force constants (4 atoms): 2 s on 4 vCPUs (AMD EPYC).", "phonopy, phonon dispersion from given force constants (4 atoms): 1 s on 4 vCPUs (AMD EPYC).", "Together these used 11 vCPU-hours."]}}